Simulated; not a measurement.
{"formula": "MgSnGeO5", "space_group": "C2/c", "property": "refractive index and optical absorption", "method": {"name": "r²SCAN by independent particles, moved to HSE06's gap, without excitons, local fields, phonons or spin–orbit coupling", "program": "dft", "known_error": "In our tests on 54 crystals with direct gaps over 1.2 eV, it missed the refractive index measured below the gap by 3% on average, while Abbe numbers were about a quarter too high, and absorption near the edge was often only half the measured."}, "notes": ["The onsets share the error of HSE06's gap. In our tests on 31 oxides and halides of Zn, Cd, Ga, In, Ge, Sn or Sb, HSE06's gap was nearly always narrower than the measured one, by 0.55 eV on average.", "The remaining notes are on the crystal's structure and ground state.", "The gap in r²SCAN is typically 20 to 30% too narrow, by our tests."], "structure": {"cell": {"a": 6.518, "b": 8.742, "c": 7.263, "beta": 113.24}, "sites": [["Mg", "4e", 0, 0.3329, 0.25], ["Sn", "4a", 0, 0, 0], ["Ge", "4e", 0, 0.6787, 0.25], ["O", "4e", 0, 0.1021, 0.25], ["O", "8f", 0.1407, 0.2026, 0.644], ["O", "8f", 0.1679, 0.4517, 0.9278]], "relaxed_in": "r²SCAN", "starting_structure": "a calculated one from the Alexandria database"}, "values": {"refractive_index_at_long_wavelengths": 1.81, "electronic_permittivity": 3.26, "refractive_index_at_589_nm": 1.83, "refractive_index_at_589_nm_by_polarisation": {"nearly perpendicular to the bc plane": 1.83, "at 8° from c": 1.84, "along b": 1.84}, "birefringence_at_long_wavelengths": 0.015, "birefringence_at_589_nm": 0.014, "abbe_number": 42, "onset_of_direct_absorption_at_1_per_μm_eV": 4.35, "onset_above_band_gap_eV": 0.38, "onset_of_direct_absorption_at_10_per_μm_eV": 5.42, "direct_absorption_at_589_nm_per_μm": 0, "efficiency_of_an_ideal_solar_cell_0.5_μm_thick_by_direct_absorption_percent": 0.0}, "ground_state": {"method": "r²SCAN", "program": "dft", "energy_above_hull_meV_per_atom": 105, "magnetic_order": "none"}, "notes_on_the_results": {"notes": ["Every transition is moved up by 1.09 eV, which makes the least direct gap 3.97 eV, as in HSE06. That is also its band gap.", "The transition across r²SCAN's least direct gap, at Γ, is forbidden or nearly so: its Kane energy 2|p|²/m is under 0.01 eV. The first transition at that point whose mean Kane energy is 1 eV or more lies 0.31 eV higher.", "Direct absorption that is under 1 per μm, but can still matter in a thick piece, begins at the least direct gap of 3.97 eV.", "Some polarisation reaches 1 per μm at 4.29 eV, and at 5.07 eV all of them do, a spread of 0.78 eV. The first polarisation lies nearly perpendicular to the bc plane and the last along b, 90° apart.", "Up to 11 eV, the mean ε₂, smoothed by 0.1 eV, has peaks of 2.7 at 8.6 eV and 3.2 at 9.9 eV."]}, "run_times": {"this_property": ["HSE06 single point with band energies (16 atoms, 48 k-points, bands at 3 k-points): 20 s on 16 vCPUs (AMD EPYC).", "r²SCAN single point with independent-particle optics (16 atoms, 100 k-points, 112 bands, k·p interpolation between the k-points): 44 s on 4 vCPUs (AMD EPYC).", "r²SCAN single point with independent-particle optics (16 atoms, 100 k-points, 1 k-point for the optics, 25 empty bands): 17 s on 4 vCPUs (AMD EPYC).", "Together these used 9.4 vCPU-minutes."]}}